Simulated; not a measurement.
{"formula": "LiPd2Au5", "space_group": "I4/mmm", "property": "relaxed structure and formation energy", "method": {"name": "r²SCAN", "program": "dft", "known_error": "On alloys and other crystals with few anions or none in our tests, it missed measured formation enthalpies by 0.05 eV per atom and volumes by 1.5% on average. Its competing phases and elements may have used any of our builds. Put on one zero, their energies agreed within 0.13 meV per atom in nine of ten, but about one magnetic run in fifty ended in another state."}, "notes": ["A learned potential took the relaxation's first steps, and DFT finished it. No distortion of lower symmetry was looked for, except any that an order of spins or orbitals brings, so the crystal may be unstable against one.", "The values with spin–orbit coupling rest on a further run, with no atom moved. All the others leave it out.", "The hull is built from a list of measured and predicted phases of these elements, in the same method. Most of those were relaxed by a learned potential and then loosely by DFT, which in a few left the potential's cell as it was.", "In our tests the cohesive energies of 22 transition metals missed by 0.4 eV per atom on average, and a compound carries its elements' errors in proportion.", "The states at the Fermi level are averaged over about 0.1 eV.", "A label such as Au1 counts that element's sites, in the structure's order.", "The formation energy is relative to bcc Li, fcc Pd (ferromagnetic in r²SCAN, unlike the real metal; the moments lower that metal by about 10 meV per Pd atom) and fcc Au.", "Our list of phases has no other structure of this formula, so none was compared."], "values": {"formation_energy_eV_per_atom": -0.228, "energy_above_hull_meV_per_atom": 25, "cohesive_energy_eV_per_atom": 3.59, "band_gap_eV": 0.0, "states_at_fermi_level_per_eV_per_atom": 0.28, "unenhanced_sommerfeld_coefficient_mJ_per_K2_per_mol_of_atoms": 0.66, "density_g_per_cm3": 15.22, "volume_Å3_per_atom": 16.43, "magnetic_order": "none", "formation_energy_with_spin_orbit_eV_per_atom": -0.23, "band_gap_with_spin_orbit_eV": 0.0, "states_at_fermi_level_with_spin_orbit_per_eV_per_atom": 0.29, "dimensions_of_bonding": 3, "is_polar": false, "nearest_neighbours_Å": {"Au–Au": 2.78, "Li–Au": 2.78, "Pd–Au": 2.78}, "neighbours": {"Li": "10 Au (8 at 2.78 and 2 at 2.99 Å)", "Pd": "8 Au at 2.78 Å and 2 Pd at 2.99 Å", "Au1": "8 Au at 2.78 Å and 2 Li at 2.99 Å", "Au2": "4 Au (2 at 2.78 and 2 at 2.99 Å), 2 Li at 2.78 Å and 4 Pd at 2.78 Å"}, "shortest_distances_of_other_pairs_Å": {"Li–Pd": 3.32}, "lowest_mixture_of_other_formulas": [{"formula": "Pd3Au8", "space_group": "C2/m", "share_of_atoms": 0.393, "formation_energy_eV_per_atom": -0.099, "structure_is_from": "Alexandria"}, {"formula": "LiPd2Au3", "space_group": "Fddd", "share_of_atoms": 0.321, "formation_energy_eV_per_atom": -0.312, "structure_is_from": "Alexandria"}, {"formula": "Li2PdAu5", "space_group": "Pbam", "share_of_atoms": 0.286, "formation_energy_eV_per_atom": -0.398, "structure_is_by_analogy": true}], "energy_above_that_mixture_meV_per_atom": 25}, "structure": {"cell": {"a": 6.63, "c": 5.98}, "sites": [["Li", "2a", 0, 0, 0], ["Pd", "4c", 0, 0.5, 0], ["Au", "2b", 0, 0, 0.5], ["Au", "8f", 0.25, 0.25, 0.25]], "relaxed_in": "r²SCAN", "before_relaxation": {"source": "a calculated one from the Alexandria database", "space_group": "I4/mmm", "cell": {"a": 6.803, "c": 5.845}, "sites": [["Li", "2a", 0, 0, 0], ["Pd", "4c", 0, 0.5, 0], ["Au", "2b", 0, 0, 0.5], ["Au", "8f", 0.25, 0.25, 0.25]]}}, "notes_on_the_results": {"notes": ["The relaxed crystal is itself among the listed phases, one from Alexandria.", "No lower state came from starting with parallel spins.", "Its electrons could fill whole bands, but these overlap the next by at least 1.92 eV."]}, "run_times": {"relaxation_and_ground_state": ["The learned potential PET-MAD, first guess at the structure, which DFT may not use (8 atoms): 16 s on 4 vCPUs (AMD EPYC).", "r²SCAN single point, 5 runs (8 atoms): from 7 s (4×4×4 k-mesh, spin-polarised) to 23 s (9×9×9 k-mesh) on 4 vCPUs (Intel Xeon), summing to 76 s.", "r²SCAN relaxation (8 atoms, 7×7×7 k-mesh, 7 steps): 29 s on 4 vCPUs (Intel Xeon).", "r²SCAN single point with band energies (8 atoms, 7×7×7 k-mesh, bands at 150 k-points): 32 s on 4 vCPUs (Intel Xeon).", "r²SCAN single point with density of states (8 atoms, 192 k-points, 1,536-point k-mesh for the density of states): 30 s on 4 vCPUs (Intel Xeon).", "r²SCAN+SOC single point with density of states (8 atoms, 192 k-points, 1,536-point k-mesh for the density of states): 27 s on 16 vCPUs (Intel Xeon).", "Together these used 19 vCPU-minutes."]}}